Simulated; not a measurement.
{"material": "amorphous As₂₉Ge₂₁Se₅₀", "family": "infrared chalcogenide glasses", "design": {"base": "Se", "second": "Ge", "second_percent": 21, "third": "As", "third_percent": 29, "fourth": null, "fourth_percent": 0}, "nominal_atomic_percent": {"As": 29.0, "Ge": 21.0, "Se": 50.0}, "method": "One cell of this glass, which learned potentials quenched from the melt and DFT then relaxed. One cell's values scatter about the glass's. The melts were cooled under a load, which was chosen to bring six trial glasses near their measured densities. So fast a quench leaves more disorder than a real glass has, and the composition may really crystallise or unmix. VASP then calculated the cells in r²SCAN+rVV10 at one k-point, without spin. A cell counts as relaxed if no force is over 0.15 eV/Å. A learned potential proposes how the ions follow a strain or a field, and directions in which it slides are pinned. That can leave one cell's modulus a fifth too high. The moduli are Voigt's averages, an upper bound. Neighbours are counted within 0.4 Å of the sum of their covalent radii but not across four-membered rings, and their means are over the atoms. The mean bond length averages each kind of bond's median. The formation energy is from the elements' crystals and molecules, whose runs had their own cutoff and k-meshes, with no correction. The electrons' responses are plain r²SCAN's. The spectrum is of independent electrons on a finer mesh, with the empty bands raised by HSE06's shift. Tauc's line is fitted where α is 100,000 to 400,000 per cm. The index is at 1550 nm, from that spectrum alone. The index leaves out the defects' absorption, below the Tauc gap or under 0.25 eV in r²SCAN. A nearly gapless cell's index can be a fifth from the others'.", "check_against_measurements": {"summary": "Against measurements on chalcogenide films and glasses, this method's mean error, and its root-mean-square error in a change, were: density 3% low and 4% (32 cases, and 1 with no value); Young's modulus 14% low and 20% (32 cases); index 7% high and 11% (18 cases); dielectric constant κ 4% high and 24% (8 cases, and 2 with no value); Tauc gap 22% low and 29% (27 cases). Over amorphous materials of all sorts, they were 1% high and 2% for 50 bond lengths, and 1% high and 13% for 53 coordination numbers. Between like materials the Tauc gap did no better than predicting no change. There were too few cases to judge dielectric constant κ. No formation energy or thermal conductivity was compared.", "properties": {"density": {"bar": "met", "least_change_taken_as_resolved": "10%"}, "Young's modulus": {"bar": "missed, with an error in a change of 20%, against a bar of 13% and 44% for predicting no change", "least_change_taken_as_resolved": "22%"}, "refractive index": {"bar": "missed, with an error in a change of 11%, against a bar of 3.5% and 22% for predicting no change", "least_change_taken_as_resolved": "13%"}, "mean bond length": {"bar": "missed, with an error in a change of 2.7% among films, against a bar of 2% and 22% for predicting no change", "least_change_taken_as_resolved": "4%"}, "mean coordination number": {"bar": "missed, with an error in a change of 13% (15% among films), against a bar of 10% and 69% for predicting no change", "least_change_taken_as_resolved": "17%"}}, "failed": {"Tauc gap, between like materials": "an error in a change of 29%, against a bar of 9% and 24% for predicting no change"}}, "atoms_in_the_cell": {"As": 30, "Ge": 21, "Se": 51}, "density_g_per_cm3": 4.369, "youngs_modulus_gpa": 17.47, "mean_coordination": 2.706, "mean_bond_length_angstrom": 2.429, "formation_energy_ev_per_atom": -0.079, "static_dielectric_constant": 11.661, "refractive_index": 2.861, "tauc_gap_ev": 1.429, "bulk_modulus_gpa": 13.381, "shear_modulus_gpa": 6.812, "electronic_dielectric_constant": 7.61, "hse06_gap_between_levels_at_gamma_ev": 1.522, "failures": [], "structure_from_the_learned_potential": {"cubic_cell_side_angstrom": 14.46, "positions_angstrom": {"As": [[7.372, 9.181, 3.503], [2.642, 13.18, 0.185], [7.446, 4.732, 0.17], [13.226, 8.782, 11.226], [14.353, 7.295, 4.351], [4.566, 6.312, 9.776], [1.161, 1.224, 2.658], [6.762, 0.836, 7.187], [12.504, 7.878, 7.687], [11.761, 13.893, 4.647], [13.416, 10.233, 7.588], [9.677, 2.426, 13.587], [6.318, 5.61, 4.192], [8.428, 7.975, 1.599], [12.335, 1.505, 5.94], [0.957, 1.722, 0.204], [0.515, 9.707, 4.437], [12.809, 10.731, 5.091], [6.488, 1.968, 11.406], [1.443, 7.025, 6.34], [4.688, 10.125, 10.064], [0.494, 13.923, 1.09], [10.533, 7.304, 13.504], [2.687, 3.235, 10.021], [8.243, 13.772, 5.751], [5.952, 0.509, 13.304], [6.728, 7.092, 10.834], [7.999, 3.754, 12.369], [7.631, 1.514, 2.535], [9.25, 12.845, 7.902]], "Ge": [[12.198, 4.904, 12.053], [3.848, 5.9, 1.184], [10.255, 6.072, 4.271], [11.614, 10.564, 2.252], [10.207, 1.086, 11.619], [4.849, 13.264, 5.043], [4.737, 5.867, 6.142], [1.075, 7.037, 13.575], [8.243, 10.115, 9.182], [8.903, 3.186, 5.291], [7.536, 12.251, 11.747], [8.075, 0.829, 0.119], [2.2, 10.286, 12.571], [13.257, 1.862, 2.539], [4.109, 12.774, 2.13], [8.123, 11.585, 1.13], [6.064, 3.061, 1.358], [0.891, 0.817, 11.481], [12.437, 8.946, 13.588], [12.371, 0.216, 9.633], [5.328, 7.836, 3.741]], "Se": [[1.744, 10.966, 0.33], [4.227, 4.587, 11.409], [12.13, 7.646, 5.275], [5.751, 5.0, 8.126], [11.244, 2.325, 9.892], [9.327, 3.257, 2.928], [8.118, 0.245, 10.65], [8.289, 9.588, 14.307], [0.476, 10.428, 10.94], [10.754, 8.216, 2.151], [9.442, 10.563, 7.176], [8.198, 7.46, 5.057], [4.5, 0.06, 7.012], [5.751, 6.381, 14.256], [1.187, 10.015, 6.753], [12.668, 3.291, 4.368], [9.517, 10.962, 10.98], [7.602, 7.896, 8.736], [6.584, 2.655, 5.573], [4.9, 0.289, 3.161], [9.647, 5.068, 6.457], [11.782, 13.796, 11.783], [11.873, 11.105, 14.267], [13.211, 2.688, 0.301], [0.151, 0.199, 9.127], [6.001, 9.165, 11.821], [6.353, 11.683, 9.19], [11.661, 0.132, 2.369], [5.742, 11.291, 1.166], [13.924, 12.857, 4.863], [9.115, 13.18, 14.088], [11.742, 5.479, 14.409], [3.058, 8.071, 12.756], [3.338, 7.847, 2.401], [4.566, 8.258, 5.984], [11.625, 13.258, 7.82], [9.525, 11.698, 3.006], [1.882, 5.051, 0.165], [14.27, 6.328, 7.985], [0.679, 3.323, 11.308], [3.287, 1.028, 10.728], [10.627, 6.647, 11.194], [3.195, 11.808, 4.141], [4.458, 2.009, 14.426], [2.547, 4.874, 5.899], [3.788, 11.766, 11.582], [14.285, 6.59, 11.573], [9.982, 1.562, 6.607], [14.231, 8.297, 0.613], [4.443, 4.167, 2.792], [6.71, 11.914, 5.39]]}}, "structure_relaxed_by_dft": {"cubic_cell_side_angstrom": 14.365, "positions_angstrom": {"As": [[7.361, 9.234, 3.576], [2.705, 13.16, 14.345], [7.433, 4.819, 0.275], [13.08, 8.541, 11.148], [14.004, 7.212, 4.22], [4.741, 6.022, 9.924], [1.07, 0.96, 2.731], [6.568, 0.778, 7.128], [12.632, 7.947, 7.807], [11.629, 13.802, 4.594], [13.5, 10.304, 7.435], [9.635, 2.478, 13.376], [6.332, 5.606, 4.252], [8.422, 7.979, 1.679], [12.171, 1.47, 5.951], [1.185, 1.987, 0.438], [0.315, 9.628, 4.161], [12.625, 10.696, 5.063], [6.356, 2.453, 11.176], [1.499, 7.053, 5.96], [4.673, 9.927, 9.977], [0.526, 14.014, 0.72], [10.421, 7.245, 13.64], [2.635, 3.049, 10.162], [8.001, 13.576, 5.662], [5.863, 0.738, 12.889], [6.871, 6.989, 10.931], [7.989, 3.989, 12.314], [7.579, 1.499, 2.376], [9.096, 12.697, 7.793]], "Ge": [[12.11, 4.75, 12.281], [3.836, 5.954, 1.304], [10.197, 6.038, 4.272], [11.559, 10.7, 2.158], [10.05, 1.11, 11.39], [4.646, 13.116, 4.969], [4.769, 5.806, 6.211], [1.085, 7.021, 13.543], [8.241, 9.955, 9.138], [8.759, 3.132, 5.177], [7.554, 12.173, 11.698], [7.951, 0.935, 14.283], [2.157, 10.166, 12.466], [13.142, 1.811, 2.544], [4.036, 12.739, 1.984], [8.022, 11.567, 1.084], [5.999, 3.093, 1.323], [1.021, 0.377, 11.244], [12.299, 8.884, 13.501], [12.262, 0.275, 9.461], [5.328, 7.853, 3.855]], "Se": [[1.706, 10.976, 0.272], [4.427, 4.243, 11.594], [11.959, 7.621, 5.454], [5.802, 4.784, 8.152], [11.068, 2.351, 9.639], [9.227, 3.31, 2.826], [8.013, 0.143, 10.545], [8.296, 9.545, 14.236], [0.448, 10.186, 10.823], [10.735, 8.331, 2.271], [9.34, 10.413, 7.064], [8.182, 7.459, 5.079], [4.307, 0.05, 6.934], [5.739, 6.5, 14.303], [1.277, 9.951, 6.435], [12.634, 3.236, 4.407], [9.526, 10.762, 10.924], [7.642, 7.699, 8.755], [6.44, 2.583, 5.456], [4.863, 0.278, 3.119], [9.599, 4.936, 6.408], [11.759, 13.831, 11.651], [11.781, 11.11, 14.042], [13.268, 2.818, 0.4], [0.138, 0.298, 8.873], [5.994, 9.061, 11.793], [6.324, 11.486, 9.103], [11.441, 0.191, 2.338], [5.66, 11.172, 1.135], [13.812, 12.792, 4.737], [9.01, 13.139, 13.905], [11.725, 5.505, 0.242], [3.095, 7.982, 12.752], [3.302, 7.878, 2.566], [4.659, 8.211, 6.162], [11.486, 13.144, 7.708], [9.414, 11.794, 2.942], [1.855, 5.088, 0.334], [0.147, 6.53, 7.894], [0.801, 2.919, 11.654], [3.39, 0.821, 10.374], [10.575, 6.497, 11.336], [2.988, 11.752, 3.928], [4.378, 1.994, 14.342], [2.602, 4.824, 5.926], [3.756, 11.62, 11.448], [14.236, 6.409, 11.566], [9.755, 1.428, 6.442], [14.153, 8.346, 0.599], [4.439, 4.188, 2.847], [6.448, 11.709, 5.433]]}}, "run_times": ["melt and quench on a learned NEP in LAMMPS, and an anneal on PET-MAD-S 1.6, 6 runs (98 to 102 atoms): 1,359 to 1,434 s each on 4 vCPUs (AMD EPYC).", "r²SCAN+rVV10 relaxation in VASP, 6 runs (98 to 102 atoms): 789 to 2,566 s each on 16 vCPUs (AMD EPYC).", "r²SCAN response to a field in VASP, 4 runs (98 to 102 atoms): 1,369 to 3,013 s each on 16 vCPUs (AMD EPYC).", "r²SCAN+rVV10 force constants in VASP, 4 runs (98 to 102 atoms): 448 to 794 s each on 16 vCPUs (AMD EPYC).", "r²SCAN+rVV10 elastic constants in VASP, 6 runs (98 to 102 atoms): 597 to 2,359 s each on 16 vCPUs (AMD EPYC, Intel Xeon).", "HSE06 levels in VASP, 4 runs (98 to 102 atoms): 127 to 319 s each on 16 vCPUs (AMD EPYC, Intel Xeon).", "r²SCAN optical spectrum in VASP, 4 runs (98 to 102 atoms): 424 to 1,058 s each on 16 vCPUs (AMD EPYC)."]}